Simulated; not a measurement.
{"formula": "IrV2S6", "space_group": "P-1", "property": "magnetic ground state among collinear orders", "method": {"name": "r²SCAN+rVV10", "program": "dft", "known_error": "On insulators without a U in our tests, it told rightly whether a magnet has a net moment or is an antiferromagnet in 124 of 135, missed measured ordered moments by 0.4 μB on average, and gave an order to 9 of 22 that really have none. Its competing phases and elements may have used any of our builds. Put on one zero, their energies agreed within 0.13 meV per atom in nine of ten, but about one magnetic run in fifty ended in another state."}, "notes": ["The moments are spins alone, and a site's is that within a sphere whose radius is about 0.4 of its atom's shortest bond.", "A label such as V1 counts that element's sites, in the structure's order.", "The values with spin–orbit coupling rest on a further run, with no atom moved and the spins started along c. All the others leave it out.", "Without a U, the gap in r²SCAN+rVV10 of a compound with moments on an open d shell can be several times too narrow."], "caution": "Some of these results are doubtful; see the notes after them.", "values": {"magnetic_order": "antiferromagnetic", "kind_of_order_is_decided_in_this_method": false, "net_moment_μB_per_formula_unit": 0.0, "site_moments_μB": {"V1": [0.74, -0.74], "V2": [0.45, -0.45], "S1": [0.03, -0.03], "S2": [0.04, -0.04]}, "with_spin_orbit": {"sizes_of_spin_moments_μB": {"V": {"from": 0.45, "to": 0.74}}}, "without_it_on_the_same_k_points": {"sizes_of_spin_moments_μB": {"V": {"from": 0.45, "to": 0.74}}}}, "structure": {"cell": {"a": 6.743, "b": 7.71, "c": 7.74, "alpha": 65.91, "beta": 77.1, "gamma": 64.33}, "sites": [["Ir", "2i", 0.2434, 0.0136, 0.4773], ["V", "2i", 0.0782, 0.7005, 0.7991], ["V", "2i", 0.3597, 0.3344, 0.1651], ["S", "2i", 0.032, 0.576, 0.1667], ["S", "2i", 0.1244, 0.7551, 0.4912], ["S", "2i", 0.2377, 0.9055, 0.8162], ["S", "2i", 0.2795, 0.0838, 0.1477], ["S", "2i", 0.3912, 0.2338, 0.489], ["S", "2i", 0.4535, 0.4425, 0.8447]], "relaxed_in": "r²SCAN+rVV10", "starting_structure": "a calculated one from the Alexandria database"}, "ground_state": {"method": "r²SCAN+rVV10", "program": "dft", "energy_above_hull_meV_per_atom": 61}, "notes_on_the_results": {"notes": ["The lowest orders lie so close that the rougher and the final runs rank them differently, so the kind of order isn't decided.", "By their coarse meshes of k-points, the list's energies can be several meV off.", "The runs in the list of orders had another structure, spin state or filling of the orbitals than the ground state, so their energies don't measure the coupling of its spins.", "The crystal's relaxation began in space group C2/m with 9 atoms in the primitive cell, and didn't keep that symmetry.", "Spins are parallel out to 3.02 Å, and opposed in all of the V1–V2 pairs at 3.29 Å and in all of the V2–V2 pairs at 3.65 Å. The spins form alternating (001) layers, 2.6 to 4.5 Å apart.", "This is the lowest state found from 28 collinear starts. The list's distances and energies, per V, are from rougher runs with fewer k-points, on one structure from earlier in the search, far from the final one. With the two compared states relaxed and with the full k-points, this state lies 1.1 meV per V below parallel spins. The list leaves out further states, from +16.7 up.", "This order ends lower than in the list, after a relaxation that shifts atoms by up to 0.41 Å.", "Parallel spins gain 138 meV per V by a distortion that changes the crystal's symmetry, to which an opposed order led, and the comparison allows for that."]}}